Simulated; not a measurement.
{"formula": "CdTi(PO4)2", "space_group": "C2/m", "property": "spin–orbit splittings at the band edges", "method": {"name": "r²SCAN with spin–orbit coupling", "program": "dft", "known_error": "In our tests on 11 semiconductors with no atom heavier than tellurium, r²SCAN's split-off energies were typically 5% under the measured ones (in Carrier and Wei, arXiv:cond-mat/0403409), while its gaps are usually too narrow, and its spin splittings have had only one test against measurement (Sakano et al., arXiv:1205.3005)."}, "notes": ["The bands, and so the gap, were made self-consistent with spin–orbit coupling, with no atom moved.", "The crystal has an inversion, which with time reversal keeps every level twofold, so no band's spins are split.", "Coordinates of k are in the reciprocal axes of the conventional cell.", "The remaining notes are on the crystal's structure and ground state.", "The gap in r²SCAN is typically 20 to 30% too narrow, by our tests."], "structure": {"cell": {"a": 8.04, "b": 5.263, "c": 6.865, "beta": 91.92}, "sites": [["Cd", "2a", 0, 0, 0], ["Ti", "2c", 0, 0, 0.5], ["P", "4i", 0.3482, 0, 0.2696], ["O", "4i", 0.2264, 0, 0.4374], ["O", "4i", 0.2645, 0, 0.0708], ["O", "8j", 0.0396, 0.2599, 0.706]], "relaxed_in": "r²SCAN", "starting_structure": "a calculated one from the Alexandria database"}, "values": {"r²SCAN_gap_without_the_coupling_eV": 2.59, "r²SCAN_gap_with_the_coupling_eV": 2.59, "valence_top_at": "zone-boundary point k = (1, 0, 0)", "conduction_bottom_at": "Γ", "valence_spin_splitting_meV": 0, "valence_spin_splitting_coefficient_α_eV_Å": 0, "conduction_spin_splitting_meV": 0, "conduction_spin_splitting_coefficient_α_eV_Å": 0}, "ground_state": {"method": "r²SCAN", "program": "dft", "energy_above_hull_meV_per_atom": 5, "magnetic_order": "none"}, "notes_on_the_results": {"notes": ["Without the coupling, neither edge is a threefold level that lies clear of the other bands, so no split-off energy is given."]}, "run_times": {"this_property": ["r²SCAN+SOC single point with band energies (12 atoms, 60 k-points, with a search for the band edges over many further k-points): 18 s on 16 vCPUs (Intel Xeon)."]}}